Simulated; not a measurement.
{"formula": "YMn2CP", "space_group": "Cmcm", "property": "electric field gradients and quadrupole couplings", "method": {"name": "r²SCAN", "program": "dft", "known_error": "In our tests on 74 crystals, none a known magnet or with a U, 83 quadrupole couplings lay typically 10% from the measured ones, but small ones can be far off, and in four salts with nearly degenerate d orbitals Fe's Mössbauer splittings were mostly 1.6 to 3 times too large."}, "notes": ["The gradients are for atoms at rest. Vzz is the tensor's principal value of largest size. A coupling is the size of eQVzz/h, for the isotope's tabulated quadrupole moment Q (Stone, IAEA, INDC(NDS)-0833, 2021).", "The gradients are those of the magnetic state, whose order, uneven filling of the orbitals or slight distortion can give a site a gradient or an asymmetry that the structure's symmetry forbids. Where it makes a site's atoms differ, the largest is given. An NQR line leaves out the hyperfine field of that order, which would split it.", "The remaining notes are on the crystal's structure and ground state.", "r²SCAN can give a metal moments that are too large, or that the real one lacks, and can choose the wrong order."], "caution": "Some of these results are doubtful; see the notes after them.", "values": {"sites": {"Y": {"Vzz_1e21_V_per_m2": 8.82, "asymmetry": 0.16}, "Mn": {"Vzz_1e21_V_per_m2": -4.16, "asymmetry": 0.83, "Vzz_axis": "towards a neighbouring C", "isotope": "55Mn", "quadrupole_coupling_size_MHz": 33.2, "highest_NQR_line_MHz": 9.04}, "C": {"Vzz_1e21_V_per_m2": -1.87, "asymmetry": 0.09}, "P": {"Vzz_1e21_V_per_m2": -0.72, "asymmetry": 0.67}}}, "structure": {"cell": {"a": 3.647, "b": 10.941, "c": 7.019}, "sites": [["Y", "4c", 0, 0.4609, 0.25], ["Mn", "8f", 0, 0.1673, 0.0552], ["C", "4a", 0, 0, 0], ["P", "4c", 0, 0.735, 0.25]], "relaxed_in": "r²SCAN", "starting_structure": "a calculated one, made by putting other elements into a structure from the Materials Project or the Crystallography Open Database and relaxing it with the learned potential PET-OMat"}, "ground_state": {"method": "r²SCAN", "program": "dft", "energy_above_hull_meV_per_atom": 67, "magnetic_order": "antiferromagnetic"}, "notes_on_the_results": {"notes": ["By Löwdin's projections, Mn's d orbitals hold 5.78 electrons, and dxy + dx²−y² − (dxz + dyz)/2 − dz² is +0.04, with z along the axis of Vzz. These counts move charge from anions to cations, so they compare only between sites with like neighbours, and to about 0.03 electron. A positive imbalance makes Vzz more positive, but uneven p orbitals, which aren't counted, often outweigh it.", "At Y, C and P, a coarser mesh of k-points may change the gradient by up to a quarter, or by 0.04 × 10²¹ V/m² where it is small.", "Where the asymmetry is near 1, Vzz's sign and axis say little.", "The remaining notes are on the crystal's structure and ground state.", "The ground state's bands, in r²SCAN, touch or overlap only slightly, and that functional can close a real gap."]}, "run_times": {"this_property": ["r²SCAN single point with electric field gradients, 2 runs (10 atoms, spin-polarised): 80 s (1,296 k-points) and 2.5 min (3,024 k-points) on 16 vCPUs (AMD EPYC).", "r²SCAN single point (10 atoms, 750 k-points, spin-polarised): 57 s on 16 vCPUs (AMD EPYC).", "Together these used 76 vCPU-minutes."]}}